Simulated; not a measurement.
{"series": "the O vacancy + H₂ → 2 H on its cations, at the vacancy that O257 leaves in a stack of amorphous HfO₂ on amorphous InGa₃Zn₂O₈, and in stacks made from the same glass, by the channel's share of In among In and Ga", "what_changes": "the channel's share of In among In and Ga, and with it the glass's own bonds and built-in field, as it rearranged when its cations were replaced. So a change between members is partly an accident of this small cell, and needn't have the sign of the mean over a film", "about": "These values are gathered from the members' own records, and the series may have further members that aren't given here. A pair of members is compared in the methods that have both. The methods disagree on it if two put it in opposite orders, each by more than any stated margin, and it's otherwise too close to tell if one is within that margin. Signs are counted likewise. A percentage is null where the mean size is within the margin. Agreement between methods doesn't show that they're right.", "quantities": [{"quantity": "the barrier from the start, in eV", "methods_and_checks": ["Plane-wave PAW DFT, with waves that fade out about a cutoff of 510 eV and end at 561, the one k-point (¼, ¼, ¼) and 0.01 eV of Gaussian smearing. A learned potential proposed each route, and r²SCAN and HSE06 each relaxed its ends and its elastic band, unless a member's note says otherwise. The other hybrids are single points on HSE06's path, and the other functionals on r²SCAN's. Each member has its own lowest route, so the partner atoms can differ, as well as what the series changes. A route has a start and an end. Each is this route's own local minimum, with the reactants or the products side by side, and their lowest form can lie well under it. A site alone was relaxed once from the clean stack's structure, with no search for lower forms. Against 10 measured activation energies of H₂'s reaction with dangling bonds and of the H's loss, with zero-point terms, HSE06 was 0.35 eV off on average (16% of their size). That missed our marks, but beat predicting no change between like cases. The others' mean misses were: HISS 0.36 eV (17%), r²SCAN 0.39 eV (18%). At the Si and Ge of a channel, its barriers counted from H₂ in the gas were on average 0.33 eV too low (21%), and its energies to free an H atom 0.48 eV too high (18%). Some of the measured barriers count from H₂ dissolved in the oxide, which could move that first error by 0.1 eV (6%) either way. Those are all in Si, SiGe, SiC or SiO₂, and no other material's, passivant's or step's energy was checked."], "members": [{"member": "25%: a vacancy of O, with amorphous InGa₃Zn₂O₈", "note": "In HSE06 and r²SCAN the program warned that an end may lie above its minimum, which would make the barrier from it too low. In HSE06 an atom over 5 Å away moves by over 0.4 Å between the ends, so the energies may include a change in the stack itself. In r²SCAN the path passes a well of at least 0.74 eV, which may come from a detour of the band, and only one of its tops was climbed. In r²SCAN another route's end, with the products placed otherwise, lies 0.50 eV under this one's, so the barrier from there is that much higher.", "HSE06": 1.44, "HISS": 1.56, "r²SCAN": 1.41, "r²SCAN+rVV10": 1.42, "RPBE": 1.38}, {"member": "50%: a vacancy of O, with amorphous InGaZnO₄", "note": "In HSE06 and r²SCAN the program warned that an end may lie above its minimum, which would make the barrier from it too low. In HSE06 and r²SCAN an atom over 5 Å away moves by over 0.4 Å between the ends, so the energies may include a change in the stack itself. In HSE06 and r²SCAN the top is that of the reactants' approach, and H261–H262 breaks between later images, so no rates are given. In HSE06 the path passes a well of at least 0.63 eV, so it is more than one step, and only one of its tops was climbed. In r²SCAN the path passes a well of at least 0.43 eV, so it is more than one step, and only one of its tops was climbed. The two paths differ in whether O64–Hf180, O89–Hf173 and O128–Hf172 change, so some of the functionals' spread may come from that.", "HSE06": 0.63, "HISS": 0.54, "r²SCAN": 0.82, "r²SCAN+rVV10": 0.8, "RPBE": 0.82}, {"member": "75%: a vacancy of O, with amorphous In₃GaZn₂O₈", "HSE06": 1.01, "HISS": 1.06, "r²SCAN": 1.01, "r²SCAN+rVV10": 1.01, "RPBE": 1.1}], "agreement": {"margin": 0.05, "all methods": {"on_each_member's_sign": {"agree": 3, "disagree": 0}, "on_each_pair's_order": {"agree": 3, "disagree": 0}}, "HISS against HSE06": {"on_each_member's_sign": {"agree": 3, "disagree": 0}, "on_each_pair's_order": {"agree": 3, "disagree": 0}, "mean_difference": 0.0267, "mean_absolute_difference_as_percent_of_the_mean_size": 8.4, "mean_absolute_difference_in_changes_between_members_as_percent_of_their_mean_size": 25.9}, "r²SCAN against HSE06": {"on_each_member's_sign": {"agree": 3, "disagree": 0}, "on_each_pair's_order": {"agree": 3, "disagree": 0}, "mean_difference": 0.0533, "mean_absolute_difference_as_percent_of_the_mean_size": 7.1, "mean_absolute_difference_in_changes_between_members_as_percent_of_their_mean_size": 27.2}, "r²SCAN+rVV10 against HSE06": {"on_each_member's_sign": {"agree": 3, "disagree": 0}, "on_each_pair's_order": {"agree": 3, "disagree": 0}, "mean_difference": 0.05, "mean_absolute_difference_as_percent_of_the_mean_size": 6.2, "mean_absolute_difference_in_changes_between_members_as_percent_of_their_mean_size": 23.5}, "RPBE against HSE06": {"on_each_member's_sign": {"agree": 3, "disagree": 0}, "on_each_pair's_order": {"agree": 3, "disagree": 0}, "mean_difference": 0.0733, "mean_absolute_difference_as_percent_of_the_mean_size": 11.0, "mean_absolute_difference_in_changes_between_members_as_percent_of_their_mean_size": 30.9}}}, {"quantity": "the reverse barrier, in eV", "methods_and_checks": ["Plane-wave PAW DFT, with waves that fade out about a cutoff of 510 eV and end at 561, the one k-point (¼, ¼, ¼) and 0.01 eV of Gaussian smearing. A learned potential proposed each route, and r²SCAN and HSE06 each relaxed its ends and its elastic band, unless a member's note says otherwise. The other hybrids are single points on HSE06's path, and the other functionals on r²SCAN's. Each member has its own lowest route, so the partner atoms can differ, as well as what the series changes. A route has a start and an end. Each is this route's own local minimum, with the reactants or the products side by side, and their lowest form can lie well under it. A site alone was relaxed once from the clean stack's structure, with no search for lower forms. Against 10 measured activation energies of H₂'s reaction with dangling bonds and of the H's loss, with zero-point terms, HSE06 was 0.35 eV off on average (16% of their size). That missed our marks, but beat predicting no change between like cases. The others' mean misses were: HISS 0.36 eV (17%), r²SCAN 0.39 eV (18%). At the Si and Ge of a channel, its barriers counted from H₂ in the gas were on average 0.33 eV too low (21%), and its energies to free an H atom 0.48 eV too high (18%). Some of the measured barriers count from H₂ dissolved in the oxide, which could move that first error by 0.1 eV (6%) either way. Those are all in Si, SiGe, SiC or SiO₂, and no other material's, passivant's or step's energy was checked."], "members": [{"member": "25%: a vacancy of O, with amorphous InGa₃Zn₂O₈", "note": "In HSE06 and r²SCAN the program warned that an end may lie above its minimum, which would make the barrier from it too low. In HSE06 an atom over 5 Å away moves by over 0.4 Å between the ends, so the energies may include a change in the stack itself. In r²SCAN the path passes a well of at least 0.74 eV, which may come from a detour of the band, and only one of its tops was climbed. In r²SCAN another route's end, with the products placed otherwise, lies 0.50 eV under this one's, so the barrier from there is that much higher.", "HSE06": 0.45, "HISS": 0.54, "r²SCAN": 0.41, "r²SCAN+rVV10": 0.4, "RPBE": 0.32}, {"member": "50%: a vacancy of O, with amorphous InGaZnO₄", "note": "In HSE06 and r²SCAN the program warned that an end may lie above its minimum, which would make the barrier from it too low. In HSE06 and r²SCAN an atom over 5 Å away moves by over 0.4 Å between the ends, so the energies may include a change in the stack itself. In HSE06 and r²SCAN the top is that of the reactants' approach, and H261–H262 breaks between later images, so no rates are given. In HSE06 the path passes a well of at least 0.63 eV, so it is more than one step, and only one of its tops was climbed. In r²SCAN the path passes a well of at least 0.43 eV, so it is more than one step, and only one of its tops was climbed. The two paths differ in whether O64–Hf180, O89–Hf173 and O128–Hf172 change, so some of the functionals' spread may come from that.", "HSE06": 1.51, "HISS": 1.79, "r²SCAN": 1.5, "r²SCAN+rVV10": 1.43, "RPBE": 0.75}, {"member": "75%: a vacancy of O, with amorphous In₃GaZn₂O₈", "HSE06": 1.01, "HISS": 1.22, "r²SCAN": 0.96, "r²SCAN+rVV10": 0.94, "RPBE": 0.78}], "agreement": {"margin": 0.05, "all methods": {"on_each_member's_sign": {"agree": 3, "disagree": 0}, "on_each_pair's_order": {"agree": 2, "disagree": 0, "too_close_to_tell": 1}}, "HISS against HSE06": {"on_each_member's_sign": {"agree": 3, "disagree": 0}, "on_each_pair's_order": {"agree": 3, "disagree": 0}, "mean_difference": 0.193, "mean_absolute_difference_as_percent_of_the_mean_size": 19.5, "mean_absolute_difference_in_changes_between_members_as_percent_of_their_mean_size": 17.9}, "r²SCAN against HSE06": {"on_each_member's_sign": {"agree": 3, "disagree": 0}, "on_each_pair's_order": {"agree": 3, "disagree": 0}, "mean_difference": -0.0333, "mean_absolute_difference_as_percent_of_the_mean_size": 3.4, "mean_absolute_difference_in_changes_between_members_as_percent_of_their_mean_size": 3.8}, "r²SCAN+rVV10 against HSE06": {"on_each_member's_sign": {"agree": 3, "disagree": 0}, "on_each_pair's_order": {"agree": 3, "disagree": 0}, "mean_difference": -0.0667, "mean_absolute_difference_as_percent_of_the_mean_size": 6.7, "mean_absolute_difference_in_changes_between_members_as_percent_of_their_mean_size": 2.8}, "RPBE against HSE06": {"on_each_member's_sign": {"agree": 3, "disagree": 0}, "on_each_pair's_order": {"agree": 2, "disagree": 0, "too_close_to_tell": 1}, "mean_difference": -0.373, "mean_absolute_difference_as_percent_of_the_mean_size": 37.7, "mean_absolute_difference_in_changes_between_members_as_percent_of_their_mean_size": 59.4}}}, {"quantity": "the reaction energy, in eV", "methods_and_checks": ["Plane-wave PAW DFT, with waves that fade out about a cutoff of 510 eV and end at 561, the one k-point (¼, ¼, ¼) and 0.01 eV of Gaussian smearing. A learned potential proposed each route, and r²SCAN and HSE06 each relaxed its ends and its elastic band, unless a member's note says otherwise. The other hybrids are single points on HSE06's path, and the other functionals on r²SCAN's. Each member has its own lowest route, so the partner atoms can differ, as well as what the series changes. A route has a start and an end. Each is this route's own local minimum, with the reactants or the products side by side, and their lowest form can lie well under it. A site alone was relaxed once from the clean stack's structure, with no search for lower forms. Against 10 measured activation energies of H₂'s reaction with dangling bonds and of the H's loss, with zero-point terms, HSE06 was 0.35 eV off on average (16% of their size). That missed our marks, but beat predicting no change between like cases. The others' mean misses were: HISS 0.36 eV (17%), r²SCAN 0.39 eV (18%). At the Si and Ge of a channel, its barriers counted from H₂ in the gas were on average 0.33 eV too low (21%), and its energies to free an H atom 0.48 eV too high (18%). Some of the measured barriers count from H₂ dissolved in the oxide, which could move that first error by 0.1 eV (6%) either way. Those are all in Si, SiGe, SiC or SiO₂, and no other material's, passivant's or step's energy was checked."], "members": [{"member": "25%: a vacancy of O, with amorphous InGa₃Zn₂O₈", "note": "In HSE06 and r²SCAN the program warned that an end may lie above its minimum, which would make the barrier from it too low. In HSE06 an atom over 5 Å away moves by over 0.4 Å between the ends, so the energies may include a change in the stack itself. In r²SCAN the path passes a well of at least 0.74 eV, which may come from a detour of the band, and only one of its tops was climbed. In r²SCAN another route's end, with the products placed otherwise, lies 0.50 eV under this one's, so the barrier from there is that much higher.", "HSE06": 0.99, "HISS": 1.02, "r²SCAN": 1.0, "r²SCAN+rVV10": 1.01, "RPBE": 1.06}, {"member": "50%: a vacancy of O, with amorphous InGaZnO₄", "note": "In HSE06 and r²SCAN the program warned that an end may lie above its minimum, which would make the barrier from it too low. In HSE06 and r²SCAN an atom over 5 Å away moves by over 0.4 Å between the ends, so the energies may include a change in the stack itself. In HSE06 and r²SCAN the top is that of the reactants' approach, and H261–H262 breaks between later images, so no rates are given. In HSE06 the path passes a well of at least 0.63 eV, so it is more than one step, and only one of its tops was climbed. In r²SCAN the path passes a well of at least 0.43 eV, so it is more than one step, and only one of its tops was climbed. The two paths differ in whether O64–Hf180, O89–Hf173 and O128–Hf172 change, so some of the functionals' spread may come from that.", "HSE06": -0.88, "HISS": -1.25, "r²SCAN": -0.69, "r²SCAN+rVV10": -0.63, "RPBE": 0.07}, {"member": "75%: a vacancy of O, with amorphous In₃GaZn₂O₈", "HSE06": 0.0, "HISS": -0.16, "r²SCAN": 0.05, "r²SCAN+rVV10": 0.07, "RPBE": 0.33}], "agreement": {"margin": 0.05, "all methods": {"on_each_member's_sign": {"agree": 1, "disagree": 2}, "on_each_pair's_order": {"agree": 3, "disagree": 0}}, "HISS against HSE06": {"on_each_member's_sign": {"agree": 2, "disagree": 0, "too_close_to_tell": 1}, "on_each_pair's_order": {"agree": 3, "disagree": 0}, "mean_difference": -0.167, "mean_absolute_difference_as_percent_of_the_mean_size": 29.9, "mean_absolute_difference_in_changes_between_members_as_percent_of_their_mean_size": 21.4}, "r²SCAN against HSE06": {"on_each_member's_sign": {"agree": 2, "disagree": 0, "too_close_to_tell": 1}, "on_each_pair's_order": {"agree": 3, "disagree": 0}, "mean_difference": 0.0833, "mean_absolute_difference_as_percent_of_the_mean_size": 13.4, "mean_absolute_difference_in_changes_between_members_as_percent_of_their_mean_size": 9.6}, "r²SCAN+rVV10 against HSE06": {"on_each_member's_sign": {"agree": 2, "disagree": 0, "too_close_to_tell": 1}, "on_each_pair's_order": {"agree": 3, "disagree": 0}, "mean_difference": 0.113, "mean_absolute_difference_as_percent_of_the_mean_size": 18.2, "mean_absolute_difference_in_changes_between_members_as_percent_of_their_mean_size": 12.3}, "RPBE against HSE06": {"on_each_member's_sign": {"agree": 1, "disagree": 1, "too_close_to_tell": 1}, "on_each_pair's_order": {"agree": 3, "disagree": 0}, "mean_difference": 0.45, "mean_absolute_difference_as_percent_of_the_mean_size": 72.2, "mean_absolute_difference_in_changes_between_members_as_percent_of_their_mean_size": 47.1}}}, {"quantity": "the top's height over the separated reactants, with the site neutral, any molecule in the gas and any carrier at the band edge of the material that each member names, in eV", "methods_and_checks": ["Plane-wave PAW DFT, with waves that fade out about a cutoff of 510 eV and end at 561, the one k-point (¼, ¼, ¼) and 0.01 eV of Gaussian smearing. A learned potential proposed each route, and r²SCAN and HSE06 each relaxed its ends and its elastic band, unless a member's note says otherwise. The other hybrids are single points on HSE06's path, and the other functionals on r²SCAN's. Each member has its own lowest route, so the partner atoms can differ, as well as what the series changes. A route has a start and an end. Each is this route's own local minimum, with the reactants or the products side by side, and their lowest form can lie well under it. A site alone was relaxed once from the clean stack's structure, with no search for lower forms. Against 10 measured activation energies of H₂'s reaction with dangling bonds and of the H's loss, with zero-point terms, HSE06 was 0.35 eV off on average (16% of their size). That missed our marks, but beat predicting no change between like cases. The others' mean misses were: HISS 0.36 eV (17%), r²SCAN 0.39 eV (18%). At the Si and Ge of a channel, its barriers counted from H₂ in the gas were on average 0.33 eV too low (21%), and its energies to free an H atom 0.48 eV too high (18%). Some of the measured barriers count from H₂ dissolved in the oxide, which could move that first error by 0.1 eV (6%) either way. Those are all in Si, SiGe, SiC or SiO₂, and no other material's, passivant's or step's energy was checked."], "members": [{"member": "25%: a vacancy of O, with amorphous InGa₃Zn₂O₈", "note": "In HSE06 and r²SCAN the program warned that an end may lie above its minimum, which would make the barrier from it too low. In HSE06 an atom over 5 Å away moves by over 0.4 Å between the ends, so the energies may include a change in the stack itself. In r²SCAN the path passes a well of at least 0.74 eV, which may come from a detour of the band, and only one of its tops was climbed. In r²SCAN another route's end, with the products placed otherwise, lies 0.50 eV under this one's, so the barrier from there is that much higher.", "HSE06": 1.81, "HISS": 1.86, "r²SCAN": 1.7, "r²SCAN+rVV10": 1.59, "RPBE": 2.13}, {"member": "75%: a vacancy of O, with amorphous In₃GaZn₂O₈", "HSE06": 1.46, "HISS": 1.46, "r²SCAN": 1.34, "r²SCAN+rVV10": 1.21, "RPBE": 1.88}], "agreement": {"margin": 0.05, "all methods": {"on_each_member's_sign": {"agree": 2, "disagree": 0}, "on_each_pair's_order": {"agree": 1, "disagree": 0}}, "HISS against HSE06": {"on_each_member's_sign": {"agree": 2, "disagree": 0}, "on_each_pair's_order": {"agree": 1, "disagree": 0}, "mean_difference": 0.025, "mean_absolute_difference_as_percent_of_the_mean_size": 1.5, "mean_absolute_difference_in_changes_between_members_as_percent_of_their_mean_size": 14.3}, "r²SCAN against HSE06": {"on_each_member's_sign": {"agree": 2, "disagree": 0}, "on_each_pair's_order": {"agree": 1, "disagree": 0}, "mean_difference": -0.115, "mean_absolute_difference_as_percent_of_the_mean_size": 7.0, "mean_absolute_difference_in_changes_between_members_as_percent_of_their_mean_size": 2.9}, "r²SCAN+rVV10 against HSE06": {"on_each_member's_sign": {"agree": 2, "disagree": 0}, "on_each_pair's_order": {"agree": 1, "disagree": 0}, "mean_difference": -0.235, "mean_absolute_difference_as_percent_of_the_mean_size": 14.4, "mean_absolute_difference_in_changes_between_members_as_percent_of_their_mean_size": 8.6}, "RPBE against HSE06": {"on_each_member's_sign": {"agree": 2, "disagree": 0}, "on_each_pair's_order": {"agree": 1, "disagree": 0}, "mean_difference": 0.37, "mean_absolute_difference_as_percent_of_the_mean_size": 22.6, "mean_absolute_difference_in_changes_between_members_as_percent_of_their_mean_size": 28.6}}}]}